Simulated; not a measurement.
{"formula": "In4GeS4", "space_group": "Pa-3", "property": "phonon spectrum", "method": {"name": "harmonic phonons by finite displacements in r²SCAN", "program": "The DFT code for the forces and phonopy 4.13 for the interpolation, with our own scripts for the force constants and sums", "known_error": "In our tests of r²SCAN on insulators without moments, the highest optical frequency at Γ, without any longitudinal shift, was typically 1.3% from the measured one (91 crystals) and the entropy at 298 K 1.2% (62), with nine in ten within about 6 and 4%, but one soft polar mode was 30% too low."}, "notes": ["The force constants are from frozen waves at 4 distinct wavevectors, on a superlattice that is at least 24 Å across.", "The LO–TO splitting is from Born charges and ε∞ found by perturbation theory with r²SCAN.", "The optical frequencies at Γ are without the shift of the longitudinal modes.", "The sums over the modes are given whether or not the crystal survives to each temperature, and leave out anharmonicity and thermal expansion.", "An instability between the calculated wavevectors could be missed, as could a weak one to a uniform strain.", "The Debye temperature is that of a Debye spectrum with the same mean frequency, and can lie far from the usual one, which rests on the sound waves.", "The dispersion's lines are in the reciprocal axes of the conventional cell, and run from Γ up to the wave that doubles the primitive cell. A point with * is interpolated, which is least sure for the lowest branches, and can make a real mode imaginary. At ζ = 0 the longitudinal modes have their shift for that direction. Only the lowest and the highest modes are listed, and … stands for the rest.", "The remaining notes are on the crystal's structure and ground state.", "The gap in r²SCAN is typically 20 to 30% too narrow, by our tests."], "values": {"has_imaginary_modes": false, "highest_frequency_cm-1": 330, "optical_frequencies_at_gamma_cm-1": [44, 47, 47, 47, 47, 47, 50, 50, 50, 51, 51, 53, 53, 53, 54, 54, 54, 58, 58, 58, 58, 58, 58, 60, 60, 60, 61, 61, 61, 62, 62, 63, 63, 63, 65, 68, 68, 68, 71, 71, 71, 72, 73, 73, 73, 73, 73, 73, 77, 77, 79, 79, 79, 80, 80, 87, 87, 87, 89, 89, 89, 91, 91, 91, 96, 96, 96, 100, 100, 100, 100, 101, 101, 102, 102, 102, 104, 104, 105, 105, 105, 105, 114, 114, 114, 133, 133, 133, 136, 138, 138, 138, 141, 190, 190, 190, 196, 196, 196, 199, 204, 204, 204, 206, 210, 210, 210, 210, 210, 210, 210, 210, 210, 210, 214, 214, 214, 226, 226, 226, 228, 228, 228, 228, 233, 233, 234, 234, 234, 236, 237, 237, 238, 238, 238, 239, 239, 239, 243, 243, 243, 246, 246, 246, 248, 256, 256, 256, 257, 259, 259, 259, 259, 259, 263, 263, 264, 264, 264, 267, 267, 267, 271, 271, 271, 273, 273, 274, 274, 274, 276, 277, 277, 278, 278, 278, 280, 280, 280, 282, 282, 282, 282, 282, 282, 290, 293, 293, 293, 296, 296, 296, 297, 301, 301, 301, 308, 313, 313, 313, 315, 315, 316, 316, 319, 319, 319, 327, 327, 327, 328, 328, 328], "highest_longitudinal_frequency_at_gamma_cm-1": 330, "frequencies_at_zone_boundary_cm-1": {"X": [29, 29, 29, 29, 43, 43, 46, 46, 46, 46, 48, 48, 51, 51, 52, 52, 54, 54, 55, 55, 55, 55, 58, 58, 59, 59, 60, 60, 61, 61, 62, 62, 63, 63, 65, 65, 65, 65, 68, 68, 68, 68, 69, 69, 70, 70, 71, 71, 75, 75, 75, 75, 79, 79, 79, 79, 82, 82, 83, 83, 86, 86, 88, 88, 94, 94, 95, 95, 97, 97, 98, 98, 99, 99, 100, 100, 102, 102, 103, 103, 104, 104, 105, 105, 114, 114, 114, 114, 132, 132, 135, 135, 138, 138, 140, 140, 192, 192, 194, 194, 196, 196, 201, 201, 205, 205, 208, 208, 209, 209, 210, 210, 211, 211, 212, 212, 213, 213, 213, 213, 224, 224, 224, 224, 229, 229, 233, 233, 233, 233, 235, 235, 236, 236, 237, 237, 238, 238, 239, 239, 242, 242, 243, 243, 246, 246, 247, 247, 257, 257, 257, 257, 260, 260, 261, 261, 262, 262, 263, 263, 264, 264, 267, 267, 271, 271, 271, 271, 272, 272, 275, 275, 275, 275, 277, 277, 278, 278, 279, 279, 281, 281, 282, 282, 282, 282, 287, 287, 293, 293, 295, 295, 298, 298, 298, 298, 301, 301, 301, 301, 313, 313, 315, 315, 317, 317, 318, 318, 322, 322, 326, 326, 328, 328, 329, 329], "M": [32, 32, 32, 32, 39, 39, 39, 39, 50, 50, 50, 50, 52, 52, 52, 52, 55, 55, 55, 55, 56, 56, 56, 56, 60, 60, 60, 60, 62, 62, 62, 62, 64, 64, 64, 64, 66, 66, 66, 66, 70, 70, 70, 70, 71, 71, 71, 71, 74, 74, 74, 74, 77, 77, 77, 77, 83, 83, 83, 83, 85, 85, 85, 85, 93, 93, 93, 93, 97, 97, 97, 97, 101, 101, 101, 101, 104, 104, 104, 104, 106, 106, 106, 106, 115, 115, 115, 115, 132, 132, 132, 132, 140, 140, 140, 140, 194, 194, 194, 194, 198, 198, 198, 198, 206, 206, 206, 206, 210, 210, 210, 210, 212, 212, 212, 212, 212, 212, 212, 212, 224, 224, 224, 224, 232, 232, 232, 232, 234, 234, 234, 234, 237, 237, 237, 237, 238, 238, 238, 238, 241, 241, 241, 241, 246, 246, 246, 246, 258, 258, 258, 258, 260, 260, 260, 260, 264, 264, 264, 264, 266, 266, 266, 266, 271, 271, 271, 271, 274, 274, 274, 274, 276, 276, 276, 276, 277, 277, 277, 277, 282, 282, 282, 282, 287, 287, 287, 287, 292, 292, 292, 292, 296, 296, 296, 296, 300, 300, 300, 300, 315, 315, 315, 315, 317, 317, 317, 317, 324, 324, 324, 324, 329, 329, 329, 329], "R": [36, 36, 36, 36, 38, 38, 38, 38, 46, 46, 46, 46, 47, 47, 47, 47, 57, 57, 57, 57, 57, 57, 57, 57, 61, 61, 61, 61, 61, 61, 61, 61, 63, 63, 63, 63, 66, 66, 66, 66, 74, 74, 74, 74, 74, 74, 74, 74, 76, 76, 76, 76, 78, 78, 78, 78, 80, 80, 80, 80, 81, 81, 81, 81, 92, 92, 92, 92, 93, 93, 93, 93, 104, 104, 104, 104, 105, 105, 105, 105, 107, 107, 107, 107, 117, 117, 117, 117, 130, 130, 130, 130, 140, 140, 140, 140, 197, 197, 197, 197, 200, 200, 200, 200, 206, 206, 206, 206, 208, 208, 208, 208, 211, 211, 211, 211, 213, 213, 213, 213, 223, 223, 223, 223, 231, 231, 231, 231, 236, 236, 236, 236, 237, 237, 237, 237, 238, 238, 238, 238, 240, 240, 240, 240, 248, 248, 248, 248, 257, 257, 257, 257, 258, 258, 258, 258, 264, 264, 264, 264, 269, 269, 269, 269, 271, 271, 271, 271, 275, 275, 275, 275, 276, 276, 276, 276, 278, 278, 278, 278, 279, 279, 279, 279, 289, 289, 289, 289, 290, 290, 290, 290, 298, 298, 298, 298, 298, 298, 298, 298, 312, 312, 312, 312, 320, 320, 320, 320, 324, 324, 324, 324, 328, 328, 328, 328]}, "dispersion_cm-1": {"(ζ, 0, 0)": {"ζ = 0": [0, 0, 0, 44, 47, 47, 47, 47, 47, 50, 50, 50, 51, 51, 53, 53, 53, 54, 54, 54, 58, 58, 58, 58, 58, 58, 60, 60, 60, 61, 61, 61, 62, 62, 63, 63, 63, "…", 319, 319, 324, 327, 327, 327, 328, 328, 330], "ζ = 1/4*": [15, 15, 22, 40, 41, 45, 46, 47, 47, 48, 50, 50, 52, 52, 52, 52, 54, 55, 55, "…", 327, 327, 328, 328, 329], "ζ = 1/2": [29, 29, 29, 29, 43, 43, 46, 46, 46, 46, 48, 48, 51, 51, 52, 52, 53, 53, 55, 55, 55, 55, 58, 58, 59, 59, 60, 60, 61, 61, "…", 318, 318, 322, 322, 326, 326, 328, 328, 329, 329]}, "(ζ, ζ, 0)": {"ζ = 0": [0, 0, 0, 44, 47, 47, 47, 47, 47, 50, 50, 50, 51, 51, 53, 53, 53, 54, 54, 54, 58, 58, 58, 58, 58, 58, 60, 60, 60, 61, 61, 61, 62, 62, 63, 63, 63, "…", 319, 319, 324, 327, 327, 327, 328, 328, 330], "ζ = 1/4*": [17, 21, 32, 39, 40, 42, 42, 46, 46, 48, 48, 50, 51, 52, 53, "…", 325, 326, 328, 328, 328, 329], "ζ = 1/2": [32, 32, 32, 32, 39, 39, 39, 39, 50, 50, 50, 50, 52, 52, 52, 52, 55, 55, 55, 55, 56, 56, 56, 56, 60, 60, 60, 60, 62, 62, 62, 62, 64, 64, 64, 64, 66, 66, 66, 66, 70, 70, 70, 70, 71, 71, 71, 71, 74, 74, 74, 74, 77, 77, 77, 77, 83, 83, 83, 83, "…", 300, 300, 300, 300, 315, 315, 315, 315, 317, 317, 317, 317, 324, 324, 324, 324, 329, 329, 329, 329]}, "(ζ, ζ, ζ)": {"ζ = 0": [0, 0, 0, 44, 47, 47, 47, 47, 47, 50, 50, 50, 51, 51, 53, 53, 53, 54, 54, 54, 58, 58, 58, 58, 58, 58, 60, 60, 60, 61, 61, 61, 62, 62, 63, 63, 63, "…", 319, 319, 324, 327, 327, 327, 328, 328, 330], "ζ = 1/4*": [22, 22, 38, 40, 40, 41, 42, 42, 44, 48, 48, 49, 50, 50, 52, 53, 53, 56, 56, 56, 57, 58, 58, 58, "…", 324, 325, 325, 328, 328, 328, 329], "ζ = 1/2": [36, 36, 36, 36, 38, 38, 38, 38, 46, 46, 46, 46, 47, 47, 47, 47, 57, 57, 57, 57, 57, 57, 57, 57, 61, 61, 61, 61, 61, 61, 61, 61, 63, 63, 63, 63, 66, 66, 66, 66, 74, 74, 74, 74, 74, 74, 74, 74, 76, 76, 76, 76, 78, 78, 78, 78, 80, 80, 80, 80, "…", 298, 298, 298, 298, 312, 312, 312, 312, 320, 320, 320, 320, 324, 324, 324, 324, 328, 328, 328, 328]}}, "density_of_states": {"bin_width_cm-1": 20, "percent_of_modes": [0, 2, 10, 13, 8, 7, 3, 0, 0, 3, 8, 9, 7, 12, 8, 5, 4]}, "mean_frequency_cm-1": 179, "mean_frequency_by_element_cm-1": {"In": 118, "Ge": 175, "S": 240}, "debye_temperature_of_the_mean_frequency_K": 343, "widest_gap_cm-1": 49, "branch_groups": [{"branches": 88, "range_cm-1": [0, 117], "kinetic_energy_percent": {"In": 77, "S": 15}}, {"branches": 8, "range_cm-1": [130, 141], "kinetic_energy_percent": {"In": 78, "S": 21}}, {"branches": 24, "range_cm-1": [190, 214], "kinetic_energy_percent": {"Ge": 50, "S": 35, "In": 15}}, {"branches": 28, "range_cm-1": [223, 248], "kinetic_energy_percent": {"S": 53, "In": 32, "Ge": 15}}, {"branches": 68, "range_cm-1": [256, 330], "kinetic_energy_percent": {"S": 85, "In": 14}}], "zero_point_energy_meV_per_atom": 33.3, "vibrational_free_energy_meV_per_atom": {"50 K": 32, "100 K": 28, "200 K": 7, "298 K": -23, "600 K": -160, "1000 K": -401}, "vibrational_entropy_J_per_K_mol_atoms": {"50 K": 5.1, "100 K": 12.9, "200 K": 25.6, "298 K": 34.5, "600 K": 51.2, "1000 K": 63.8}, "isochoric_heat_capacity_J_per_K_mol_atoms": {"50 K": 8.0, "100 K": 14.9, "200 K": 21.2, "298 K": 23.1, "600 K": 24.5, "1000 K": 24.8}, "isochoric_specific_heat_at_298_K_J_per_g_K": 0.315, "mean_on_site_force_constant_N_per_m": {"In": 136, "Ge": 153, "S": 120}, "rms_displacement_along_one_axis_at_298_K_Å": {"In": 0.113, "Ge": 0.103, "S": 0.11}, "rms_displacement_along_one_axis_at_0_K_Å": {"In": 0.042, "Ge": 0.043, "S": 0.053}}, "structure": {"cell": {"a": 12.304}, "sites": [["In", "8c", 0.2237, 0.2237, 0.2237], ["In", "24d", 0.0355, 0.5603, 0.7256], ["Ge", "8c", 0.1009, 0.1009, 0.1009], ["S", "8c", 0.4234, 0.4234, 0.4234], ["S", "24d", 0.0771, 0.7464, 0.1691]], "relaxed_in": "r²SCAN", "starting_structure": "a measured one from the Crystallography Open Database"}, "ground_state": {"method": "r²SCAN", "program": "dft", "energy_above_hull_meV_per_atom": 0, "magnetic_order": "none"}, "notes_on_the_results": {"notes": ["The zone's boundary is listed only where a wave doubles the cell. The softest mode there has 71% of its kinetic energy on In, 18% on S and 11% on Ge, and moves the atoms mostly across the wavevector."]}, "run_times": {"this_property": ["r²SCAN single point, 82 runs: from 29 s (72 atoms, 16 k-points) to 3.5 min (144 atoms, 8 k-points) on 16 vCPUs, summing to 2.6 h.", "r²SCAN DFPT permittivity and Born charges with their ground state (72 atoms, 3×3×3 k-mesh, further k-points of its own for the field's response): 3.1 min on 16 vCPUs (AMD EPYC).", "phonopy, phonon spectrum and thermal properties from given force constants (72 atoms): 10 s on 4 vCPUs (AMD EPYC).", "phonopy, phonon density of states from given force constants (72 atoms): 4 s on 4 vCPUs (AMD EPYC).", "phonopy, phonon dispersion from given force constants (72 atoms): 4 s on 4 vCPUs (AMD EPYC).", "Together these used 42 vCPU-hours."]}}